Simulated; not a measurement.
{"formula": "YCu2", "space_group": "Imma", "property": "Raman spectrum", "method": {"name": "harmonic modes at Γ, from force constants by perturbation theory in r²SCAN", "program": "The DFT code, with our own scripts for the modes and their symmetries", "known_error": "In our tests on 8 metals, half of 23 measured Raman lines were met within 2.1%, but three were 13 to 15% off."}, "notes": ["The lines' areas aren't calculated.", "The k-points can move a metal's low modes far: in our tests a denser mesh raised one by half in one metal, and made a large imaginary one real in another."], "caution": "Some of these results are doubtful; see the notes after them.", "structure": {"cell": {"a": 4.257, "b": 6.857, "c": 7.256}, "sites": [["Y", "4e", 0, 0.25, 0.0429], ["Cu", "8h", 0, 0.0522, 0.665]], "relaxed_in": "r²SCAN", "starting_structure": "a measured one from the Crystallography Open Database"}, "values": {"lines_allowed_by_symmetry": 9, "strongest_line_cm-1": null, "strongest_line_percent_of_area": null, "strongest_line_efficiency_1e-9_per_cm_per_sr": null, "total_efficiency_1e-9_per_cm_per_sr": null, "lines": [{"frequency_cm-1": 72, "symmetry": "Ag", "kinetic_energy_and_motion": "Cu 65%, Y 35%"}, {"frequency_cm-1": 109, "symmetry": "B1g", "kinetic_energy_and_motion": "Cu 100%"}, {"frequency_cm-1": 114, "symmetry": "B3g", "kinetic_energy_and_motion": "Cu 97%"}, {"frequency_cm-1": 125, "symmetry": "B2g", "kinetic_energy_and_motion": "Y 97%"}, {"frequency_cm-1": 134, "symmetry": "B3g", "kinetic_energy_and_motion": "Cu 55%, Y 45%"}, {"frequency_cm-1": 163, "symmetry": "Ag", "kinetic_energy_and_motion": "Y 64%, Cu 36%"}, {"frequency_cm-1": 184, "symmetry": "Ag", "kinetic_energy_and_motion": "Cu 99%"}, {"frequency_cm-1": 189, "symmetry": "B3g", "kinetic_energy_and_motion": "Y 53%, Cu 47%"}, {"frequency_cm-1": 202, "symmetry": "B2g", "kinetic_energy_and_motion": "Cu 97%"}], "optical_modes_by_where_symmetry_allows_them": {"Raman": "3Ag + B1g + 2B2g + 3B3g", "infrared": "2B1u + 2B2u + B3u", "neither Raman nor infrared": "Au"}}, "ground_state": {"method": "r²SCAN", "program": "dft", "energy_above_hull_meV_per_atom": 0, "magnetic_order": "none"}, "notes_on_the_results": {"notes": ["In r²SCAN the crystal has no gap, so any laser would be in resonance.", "A separate calculation of its harmonic spectrum, by frozen waves, found no imaginary mode at its own wavevectors.", "The remaining notes are on the crystal's structure and ground state.", "Learned potentials relaxed some other structures of this formula and put them higher, and DFT didn't calculate them, so one may still be lower."]}, "run_times": {"this_property": ["r²SCAN DFPT Γ-point phonons with their ground state (6 atoms, 864 k-points): 8.9 min on 16 vCPUs (Intel Xeon)."]}}